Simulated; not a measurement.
{"formula": "Nb2Se2IBr", "space_group": "Imm2", "property": "relaxed structure and formation energy", "method": {"name": "r²SCAN+rVV10", "program": "dft", "known_error": "On compounds with a large volume per atom in our tests, it missed measured formation enthalpies by 0.06 eV per atom and volumes by 1.7% on average. Its competing phases and elements may have used any of our builds. Put on one zero, their energies agreed within 0.13 meV per atom in nine of ten, but about one magnetic run in fifty ended in another state."}, "notes": ["The values with spin–orbit coupling rest on a further run, with no atom moved. All the others leave it out.", "The hull is built from a list of measured and predicted phases of these elements, in the same method. Most of those were relaxed by a learned potential and then loosely by DFT, which in a few left the potential's cell as it was.", "In our tests the cohesive energies of 22 transition metals missed by 0.4 eV per atom on average, and a compound carries its elements' errors in proportion.", "A label such as Nb1 counts that element's sites, in the structure's order.", "The formation energy is relative to bcc Nb, trigonal Se, solid I₂ and solid Br₂.", "Our list of phases has no other structure of this formula, so none was compared."], "caution": "Some of these results are doubtful; see the notes after them.", "structure": {"cell": {"a": 7.669, "b": 7.457, "c": 10.489}, "sites": [["Nb", "4c", 0.2173, 0, 0], ["Nb", "4d", 0, 0.1853, 0.1912], ["Se", "4c", 0.2744, 0, 0.2347], ["Se", "4d", 0, 0.2458, 0.9533], ["I", "4c", 0.2565, 0, 0.7133], ["Br", "4d", 0, 0.2614, 0.4641]], "relaxed_in": "r²SCAN+rVV10", "before_relaxation": {"source": "a calculated one, made by putting other elements into a structure from the Materials Project or the Crystallography Open Database and relaxing it with the learned potential PET-OMat", "space_group": "Imm2", "cell": {"a": 7.59, "b": 7.689, "c": 10.788}, "sites": [["Nb", "4c", 0.2009, 0, 0], ["Nb", "4d", 0, 0.1952, 0.1976], ["Se", "4c", 0.2679, 0, 0.2324], ["Se", "4d", 0, 0.2616, 0.9661], ["I", "4c", 0.2522, 0, 0.7224], ["Br", "4d", 0, 0.2679, 0.4648]]}}, "values": {"formation_energy_eV_per_atom": -1.002, "energy_above_hull_meV_per_atom": 6, "cohesive_energy_eV_per_atom": 4.65, "band_gap_eV": 0.29, "gap_is_direct": true, "least_direct_gap_eV": 0.29, "density_g_per_cm3": 6.1, "volume_Å3_per_atom": 24.99, "magnetic_order": "none", "kind_of_order_is_decided_in_this_method": false, "list_of_orders": [{"order": "spins opposed in none of the Nb1–Nb1 pairs at 4.44 Å, all of the Nb1–Nb2 pairs at 4.54 Å and none of the Nb2–Nb2 pairs at 4.60 Å (0.3 μB on Nb)", "energy_meV_per_magnetic_atom": -2.0}, {"order": "spins opposed in all of the Nb1–Nb1 pairs at 4.44 Å, half of the Nb1–Nb2 pairs at 4.54 Å and all of the Nb2–Nb2 pairs at 4.60 Å (0.3 μB on Nb)", "energy_meV_per_magnetic_atom": -1.3}, {"order": "spins opposed in all of the Nb1–Nb1 pairs at 4.44 Å, half of the Nb1–Nb2 pairs at 4.54 Å and none of the Nb2–Nb2 pairs at 4.60 Å (0.3 μB on Nb)", "energy_meV_per_magnetic_atom": -1.2}, {"order": "parallel spins (0.3 μB on Nb)", "energy_meV_per_magnetic_atom": 0}], "formation_energy_with_spin_orbit_eV_per_atom": -0.997, "band_gap_with_spin_orbit_eV": 0.29, "least_direct_gap_with_spin_orbit_eV": 0.29, "dimensions_of_bonding": 3, "is_polar": true, "nearest_neighbours_Å": {"Nb–Se": 2.5, "Nb–Br": 2.83, "Nb–I": 3.01}, "neighbours": {"Nb1": "3 Se (1 at 2.50 and 2 at 2.52 Å), 2 Br at 2.83 Å, 3 Nb (2 at 2.95 and 1 at 3.33 Å) and 1 I at 3.02 Å [NbSe₃Br₂I octahedron, angles 78 to 108°]", "Nb2": "3 Se (1 at 2.54 and 2 at 2.56 Å), 3 Nb (1 at 2.76 and 2 at 2.95 Å), 1 Br at 2.92 Å and 2 I at 3.01 Å [NbSe₃BrI₂ octahedron, angles 77 to 111°]", "Se1": "3 Nb (1 at 2.50 and 2 at 2.56 Å)", "Se2": "3 Nb (2 at 2.52 and 1 at 2.54 Å)", "I": "3 Nb (2 at 3.01 and 1 at 3.02 Å)", "Br": "3 Nb (2 at 2.83 and 1 at 2.92 Å)"}, "lowest_mixture_of_other_formulas": [{"formula": "NbSeI", "space_group": "R3m", "share_of_atoms": 0.5, "formation_energy_eV_per_atom": -0.913, "structure_is_from": "the Materials Project"}, {"formula": "Nb3SeBr7", "space_group": "P3m1", "share_of_atoms": 0.262, "formation_energy_eV_per_atom": -1.156, "structure_is_by_analogy": true}, {"formula": "Nb5Se8", "space_group": "P6_3/mmc", "share_of_atoms": 0.155, "formation_energy_eV_per_atom": -1.054, "structure_is_by_analogy": true}, {"formula": "Nb3Se4", "space_group": "P6_3/m", "share_of_atoms": 0.083, "formation_energy_eV_per_atom": -1.03, "structure_is_from": "the Materials Project"}], "energy_above_that_mixture_meV_per_atom": 6}, "notes_on_the_results": {"notes": ["DFT reaches this structure both by itself and after a learned potential has taken the relaxation's first steps. No distortion of lower symmetry was looked for, except any that an order of spins or orbitals brings, so the crystal may be unstable against one.", "With a gap as narrow as this crystal's, r²SCAN+rVV10 can put the wrong valley lowest, as it does in Ge.", "Through its 3 Se, 1 I and 2 Br, Nb1 shares edges with 6 Nb. Through its 3 Se, 2 I and 1 Br, Nb2 shares edges with 6 Nb.", "A rougher run with a net moment of 2 μB held in the primitive cell lay 14.9 meV per atom lower, so a state with moments probably lies lower. In the run that had moments, the largest on an atom was 0.40 μB.", "This is the lowest state found from 15 collinear starts. The list's distances and energies, per Nb, are from rougher runs with fewer k-points, on the structure relaxed from parallel spins. With the two compared states relaxed and with the full k-points, this state lies 44 meV per Nb below parallel spins. The list leaves out further states, from −1.2 up.", "The band gap is direct, at the zone-boundary point k = (0, 0, 1). Here k is in the reciprocal axes of the conventional cell.", "Spin–orbit coupling changes the gap by at most a third, and on average narrows the direct gaps by under a third of the least one, so the bands are taken not to be inverted by it.", "In r²SCAN+rVV10, a gap as narrow as this crystal's is often half the real one, or less."]}, "run_times": {"relaxation_and_ground_state": ["The learned potential PET-MAD, first guess at the structure, which DFT may not use (12 atoms): 9 s on 4 vCPUs (AMD EPYC).", "r²SCAN+rVV10 single point, 18 runs (12 atoms): from 12 s (48 k-points, light settings) to 59 s (48 k-points, spin-polarised, light settings) on 4 vCPUs (Intel Xeon), summing to 9.8 min.", "r²SCAN+rVV10 single point, 23 runs (spin-polarised): from 14 s (12 atoms, 48 k-points, light settings) to 83 s (24 atoms, 72 k-points) on 16 vCPUs, summing to 9.6 min.", "r²SCAN+rVV10 relaxation, 5 runs (12 atoms): from 15 s (3×3×3 k-mesh, spin-polarised, 6 steps) to 75 s (4×4×4 k-mesh, spin-polarised, 9 steps) on 16 vCPUs (Intel Xeon), summing to 2.3 min.", "r²SCAN+rVV10 single point, 2 runs (spin-polarised, light settings): 2.2 min (12 atoms, 48 k-points) and 2.3 min (24 atoms, 24 k-points) on 16 vCPUs (Intel Xeon).", "r²SCAN+rVV10 single point, 2 runs (12 atoms, 48 k-points, spin-polarised, light settings): 1.9 to 2.4 min each on 4 vCPUs (Intel Xeon).", "r²SCAN+rVV10 single point with band energies (12 atoms, 72 k-points, bands at 92 k-points): 29 s on 16 vCPUs (Intel Xeon).", "r²SCAN+rVV10 single point with band energies (12 atoms, 72 k-points, bands at 14 k-points): 32 s on 4 vCPUs (Intel Xeon).", "r²SCAN+rVV10+SOC single point with band energies, 2 runs (12 atoms, 48 k-points): 22 s (bands at 8 k-points) and 38 s (with a search for the band edges over many further k-points) on 16 vCPUs (Intel Xeon).", "Together these used 5.8 vCPU-hours."]}}